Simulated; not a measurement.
{"material": "amorphous SiO₂/largely crystalline HfO₂ with an oxide layer of Pr", "family": "dipole layers between amorphous silica and largely crystalline hafnia", "design": {"dopant": "Pr", "codopant": null, "share": 50}, "added_cations_1e14_per_cm2": {"Pr": 7.26}, "method": "Learned potentials made this structure. NEP89 quenched the two films, and PET-MAD relaxed them, and then, with every mass set to 25 u, melted the middle of the stack at 5000 K, held it at 3200 K for 4.5 ps, cooled it to 1400 K in 9 ps and then to 100 K, and relaxed it. r²SCAN in our DFT code at 500 eV (PAW, Γ point, dipole correction) then relaxed it for up to 12 steps, towards 0.12 eV/Å. Atoms tagged 0 stayed where the potentials put them, and those tagged 2 moved as one body. The undoped stacks' and crystalline oxides' values were calculated beforehand in our DFT code, with the same PAW files. A threshold shift is the vacuum step of a blank, which is the same stack with a layer of HfO₂, less this stack's. The learned potential is poor for open 4f shells, so it melted La in place of Pr, and only the DFT relaxation tells the two apart. There Pr is trivalent, with its 4f electrons held in the core, so their levels are left out of the gap.", "check_against_measurements": "This method missed its check: for six elements, differences between mean shifts were 0.32 V off, where 0.25 was allowed and predicting no change gives 0.44. That supports a large change's direction, and not its size. The other quantities are unchecked. No measured shift was compared for Pr.", "limits": "There is no silicon channel, gate metal or fixed charge, and the layer was put at the interface by hand. The potentials have no explicit long-range electrostatics. PET-MAD's energies favour large dipoles more than r²SCAN's do, so it probably exaggerates differences between layers. The slab's free faces can set its gap. The melt's height is fixed by an assumed volume for each oxide, which the added thickness mostly repeats.", "note": "This is one small glass. Its step scatters from glass to glass by 0.6 to 1.2 V, depending on the layer, so only the mean of many is a prediction. A state's shares are as our DFT code divides it among the atoms, and another division would give other shares.", "caution": "Some of these results are doubtful; see the notes after them.", "zero_of_the_shifts": "The blank only adds HfO₂ to HfO₂, which should shift nothing, yet its vacuum step lies 0.26 ± 0.05 V from that of the stack with no layer, for an unknown cause. So the zero of these shifts is unsure by about that much, and those from the blank were mostly more negative than the measured ones.", "threshold_shift_of_all_cells_V": {"mean": -0.682, "standard_error": 0.071, "cells": 128, "mean_from_the_stack_with_no_layer": -0.417}, "r2SCAN": {"vacuum_step_hafnia_less_silica_eV": -0.869, "slab_gap_eV": 4.117, "highest_filled_state_shares": {"O": 0.95, "Si": 0.0, "Hf": 0.04, "Pr": 0.01}, "lowest_empty_state_shares": {"O": 0.55, "Si": 0.01, "Hf": 0.27, "Pr": 0.17}, "threshold_shift_V": -0.545, "largest_force_left_eV_per_angstrom": 0.11, "dopants": {"Pr": {"effective_coordination_number": 5.13, "oxygen_bond_angstrom": 2.397, "share_of_its_oxygens_on_Si": 0.55, "share_of_its_oxygens_on_Hf": 0.52}}, "Si_O_Si_bridges": 39, "oxygens_on_one_Si": 18, "O_O_bonds": 0}, "structure_from_the_learned_potentials": {"cell_angstrom": [10.5, 10.5, 29.0], "elements": "O O O O O Si Si O Si Si Si O Si Si O O O Si O Si Si O O Si Si Si O O O O O Si O O O O O O O O Si O O O Si O O O O O O O O Si O O O Si Si O Si Si Si O Si O Si O O O O O Hf O O O Hf O Hf O O O O O O O Hf O O O Hf Hf O O O O Hf O O O O O O Hf Hf O Hf O Hf O O Hf O O Hf Hf O O Hf O Hf O Hf O Hf O Hf O O Hf O Hf O O Hf O O O O O O O Hf Hf Pr O O Pr O O O Pr Pr Pr O O Pr O Pr O O Pr O O", "tags": "10101100000011110010110100110001001100111010000101011100101101001011011021122222121211221221222121211111111222211122211221121112221212122121121111111111111111111111", "positions_angstrom": [[9.704, 10.194, 9.777], [6.463, 9.793, 5.023], [0.125, 2.04, 13.053], [7.145, 3.904, 5.404], [9.73, 0.069, 14.535], [9.278, 0.857, 8.789], [5.062, 9.721, 5.862], [4.737, 3.018, 5.947], [2.286, 0.317, 5.941], [1.471, 7.931, 7.21], [6.609, 5.971, 8.297], [3.157, 4.156, 7.677], [4.652, 2.628, 13.614], [9.153, 5.584, 11.485], [1.406, 8.1, 8.824], [1.852, 0.218, 14.238], [5.326, 6.929, 7.922], [5.747, 4.28, 6.139], [4.892, 0.973, 13.62], [3.699, 2.698, 7.137], [2.123, 9.053, 9.922], [1.32, 8.909, 11.31], [3.79, 0.089, 5.305], [9.909, 9.053, 15.202], [8.681, 3.822, 5.972], [6.807, 9.943, 8.291], [2.418, 0.018, 9.216], [3.483, 3.122, 12.525], [4.597, 8.189, 5.752], [6.177, 4.528, 7.69], [0.676, 4.201, 8.316], [3.43, 1.283, 9.401], [8.748, 3.639, 7.592], [8.982, 10.395, 5.084], [5.088, 4.16, 10.76], [6.816, 5.998, 9.852], [1.889, 9.407, 6.653], [8.011, 6.479, 7.576], [9.553, 2.307, 9.548], [7.602, 0.824, 8.686], [2.167, 3.989, 9.002], [4.516, 2.015, 8.356], [10.414, 8.198, 13.926], [9.978, 0.842, 7.3], [9.97, 1.032, 5.685], [5.452, 10.163, 7.401], [8.366, 7.775, 5.261], [2.36, 2.479, 9.631], [2.732, 6.909, 6.958], [10.485, 5.2, 12.364], [0.962, 0.732, 5.077], [7.885, 4.792, 12.135], [3.712, 8.595, 10.208], [3.699, 4.43, 11.514], [9.45, 2.54, 5.325], [2.49, 1.681, 6.815], [6.705, 9.492, 14.176], [7.912, 9.303, 5.602], [6.093, 10.454, 13.066], [6.278, 9.257, 9.669], [9.066, 6.73, 6.316], [0.526, 1.106, 14.324], [4.341, 6.862, 6.612], [4.889, 5.607, 5.708], [4.939, 9.591, 10.563], [9.337, 5.275, 5.634], [9.714, 3.792, 8.874], [4.525, 0.682, 10.478], [0.046, 7.358, 6.646], [2.523, 4.831, 10.362], [9.308, 4.848, 10.003], [7.828, 9.237, 7.236], [9.614, 9.375, 22.437], [1.752, 5.543, 19.71], [4.258, 5.877, 20.301], [0.227, 0.625, 22.157], [6.946, 7.624, 23.528], [5.795, 2.375, 23.967], [4.355, 2.373, 22.447], [2.986, 9.366, 23.909], [9.334, 9.325, 20.284], [0.542, 5.875, 23.973], [4.003, 7.562, 18.241], [5.795, 5.878, 23.967], [9.672, 4.34, 18.283], [4.156, 2.357, 20.361], [6.947, 4.125, 23.533], [2.985, 5.87, 23.921], [9.036, 0.451, 18.142], [0.228, 4.123, 22.16], [9.612, 2.375, 22.439], [2.881, 7.397, 19.873], [2.949, 0.623, 21.962], [5.475, 4.123, 22.151], [2.986, 2.365, 23.926], [1.195, 0.164, 18.963], [9.613, 5.875, 22.436], [1.987, 2.627, 19.058], [0.543, 2.372, 23.977], [9.233, 7.541, 18.332], [6.919, 2.372, 19.631], [5.278, 9.248, 16.43], [1.219, 7.858, 18.868], [2.944, 0.812, 19.712], [0.021, 6.049, 18.837], [0.488, 9.237, 16.436], [6.659, 8.018, 15.585], [5.476, 7.621, 22.141], [4.358, 5.871, 22.446], [2.952, 7.611, 21.961], [8.234, 2.379, 23.905], [7.865, 7.728, 19.821], [6.979, 4.441, 17.863], [6.744, 9.612, 19.751], [1.695, 7.62, 23.546], [1.693, 4.12, 23.553], [8.203, 4.125, 21.948], [6.105, 3.208, 13.17], [5.639, 5.839, 18.347], [8.202, 0.629, 21.948], [6.943, 0.626, 23.53], [9.41, 5.951, 20.376], [10.326, 9.343, 18.418], [8.234, 9.376, 23.897], [3.195, 4.052, 19.765], [9.405, 2.37, 20.244], [8.018, 0.796, 19.876], [2.95, 4.113, 21.969], [0.544, 9.373, 23.974], [4.36, 9.371, 22.439], [3.928, 0.297, 18.086], [1.695, 0.621, 23.548], [8.568, 8.463, 15.866], [0.231, 7.626, 22.152], [8.001, 4.054, 19.646], [5.795, 9.375, 23.96], [8.235, 5.879, 23.9], [3.85, 9.312, 20.233], [8.205, 7.623, 21.945], [6.748, 6.644, 14.103], [6.624, 7.691, 18.142], [5.473, 0.625, 22.145], [0.1, 3.878, 13.984], [5.18, 9.227, 18.452], [6.912, 4.468, 15.174], [9.071, 4.184, 15.059], [1.509, 5.094, 14.597], [2.982, 9.599, 15.814], [0.637, 2.255, 15.505], [3.982, 4.62, 18.016], [4.412, 3.354, 15.038], [9.473, 9.437, 11.893], [3.399, 5.372, 15.799], [6.129, 6.548, 11.902], [5.341, 9.272, 12.094], [8.894, 7.184, 11.487], [6.958, 2.899, 11.043], [3.807, 5.778, 12.424], [1.718, 7.011, 13.008], [7.192, 0.668, 12.116], [2.977, 7.567, 14.867], [0.089, 2.239, 17.845], [6.944, 5.875, 19.982], [5.602, 6.202, 16.301]]}, "structure_after_r2SCAN": {"cell_angstrom": [10.5, 10.5, 29.0], "elements": "O O O O O Si Si O Si Si Si O Si Si O O O Si O Si Si O O Si Si Si O O O O O Si O O O O O O O O Si O O O Si O O O O O O O O Si O O O Si Si O Si Si Si O Si O Si O O O O O Hf O O O Hf O Hf O O O O O O O Hf O O O Hf Hf O O O O Hf O O O O O O Hf Hf O Hf O Hf O O Hf O O Hf Hf O O Hf O Hf O Hf O Hf O Hf O O Hf O Hf O O Hf O O O O O O O Hf Hf Pr O O Pr O O O Pr Pr Pr O O Pr O Pr O O Pr O O", "tags": "10101100000011110010110100110001001100111010000101011100101101001011011021122222121211221221222121211111111222211122211221121112221212122121121111111111111111111111", "positions_angstrom": [[9.706, 10.144, 9.692], [6.463, 9.793, 5.023], [0.328, 2.281, 12.638], [7.145, 3.904, 5.404], [10.018, 0.191, 13.989], [9.27, 0.838, 8.775], [5.062, 9.721, 5.862], [4.737, 3.018, 5.947], [2.286, 0.317, 5.941], [1.471, 7.931, 7.21], [6.609, 5.971, 8.297], [3.157, 4.156, 7.677], [4.828, 2.532, 13.492], [9.131, 5.618, 11.418], [1.414, 8.085, 8.816], [2.147, 0.372, 13.582], [5.326, 6.929, 7.922], [5.747, 4.28, 6.139], [5.093, 0.861, 13.58], [3.699, 2.698, 7.137], [2.105, 9.068, 9.898], [1.275, 8.912, 11.255], [3.79, 0.089, 5.305], [10.179, 9.276, 14.86], [8.681, 3.822, 5.972], [6.807, 9.943, 8.291], [2.422, 0.018, 9.191], [3.634, 2.992, 12.418], [4.597, 8.189, 5.752], [6.177, 4.528, 7.69], [0.676, 4.201, 8.316], [3.434, 1.281, 9.405], [8.748, 3.639, 7.592], [8.982, 10.395, 5.084], [5.158, 4.123, 10.65], [6.834, 5.989, 9.839], [1.889, 9.407, 6.653], [8.011, 6.479, 7.576], [9.538, 2.29, 9.537], [7.588, 0.838, 8.674], [2.178, 3.991, 9.01], [4.516, 2.015, 8.356], [10.482, 8.209, 13.702], [9.978, 0.842, 7.3], [9.97, 1.032, 5.685], [5.452, 10.163, 7.401], [8.366, 7.775, 5.261], [2.358, 2.474, 9.617], [2.732, 6.909, 6.958], [10.505, 5.327, 12.238], [0.962, 0.732, 5.077], [7.92, 4.786, 12.126], [3.684, 8.578, 10.229], [3.815, 4.35, 11.472], [9.45, 2.54, 5.325], [2.49, 1.681, 6.815], [7.179, 9.458, 13.808], [7.912, 9.303, 5.602], [6.299, 10.421, 12.892], [6.264, 9.225, 9.641], [9.066, 6.73, 6.316], [0.833, 1.239, 13.775], [4.341, 6.862, 6.612], [4.889, 5.607, 5.708], [4.929, 9.568, 10.54], [9.337, 5.275, 5.634], [9.722, 3.77, 8.862], [4.521, 0.65, 10.468], [0.046, 7.358, 6.646], [2.586, 4.81, 10.381], [9.253, 4.811, 9.971], [7.828, 9.237, 7.236], [9.699, 9.409, 21.919], [1.852, 5.594, 19.241], [4.355, 5.908, 19.791], [0.312, 0.659, 21.639], [7.031, 7.658, 23.01], [5.879, 2.409, 23.449], [4.44, 2.407, 21.93], [3.071, 9.4, 23.392], [9.43, 9.354, 19.755], [0.627, 5.909, 23.455], [4.172, 7.599, 17.778], [5.88, 5.912, 23.449], [9.782, 4.346, 17.848], [4.218, 2.382, 19.839], [7.032, 4.16, 23.015], [3.07, 5.904, 23.403], [9.132, 0.515, 17.631], [0.313, 4.157, 21.642], [9.696, 2.409, 21.922], [2.973, 7.438, 19.355], [3.034, 0.657, 21.444], [5.56, 4.157, 21.633], [3.071, 2.399, 23.408], [1.202, 0.21, 18.571], [9.698, 5.909, 21.918], [2.089, 2.661, 18.479], [0.628, 2.406, 23.459], [9.352, 7.534, 17.851], [7.025, 2.407, 19.1], [5.54, 9.329, 15.948], [1.328, 7.893, 18.322], [2.984, 0.841, 19.183], [0.138, 6.065, 18.336], [0.855, 9.565, 15.969], [7.021, 8.076, 15.396], [5.561, 7.655, 21.624], [4.442, 5.905, 21.929], [3.037, 7.645, 21.443], [8.318, 2.413, 23.387], [7.996, 7.763, 19.333], [7.062, 4.482, 17.381], [6.836, 9.655, 19.254], [1.78, 7.654, 23.028], [1.778, 4.154, 23.035], [8.287, 4.159, 21.43], [6.276, 3.068, 13.016], [5.723, 5.894, 17.892], [8.287, 0.663, 21.43], [7.028, 0.66, 23.012], [9.516, 5.992, 19.874], [10.404, 9.374, 17.854], [8.318, 9.41, 23.38], [3.266, 4.076, 19.238], [9.494, 2.404, 19.746], [8.125, 0.834, 19.36], [3.035, 4.147, 21.451], [0.628, 9.407, 23.456], [4.444, 9.405, 21.921], [3.929, 0.262, 17.525], [1.78, 0.655, 23.03], [8.899, 8.866, 15.759], [0.315, 7.66, 21.634], [8.115, 4.082, 19.154], [5.88, 9.409, 23.442], [8.319, 5.913, 23.382], [3.942, 9.366, 19.723], [8.289, 7.657, 21.427], [7.22, 6.699, 13.945], [6.785, 7.754, 17.623], [5.558, 0.659, 21.628], [0.184, 3.948, 13.824], [5.28, 9.288, 17.966], [7.069, 4.464, 14.901], [9.217, 3.94, 15.026], [1.494, 5.242, 14.485], [3.279, 9.798, 15.227], [0.957, 2.266, 15.067], [4.06, 4.703, 17.514], [4.609, 3.314, 14.876], [9.373, 9.396, 11.806], [3.603, 5.441, 15.294], [6.202, 6.586, 11.887], [5.41, 9.226, 12.052], [8.782, 7.192, 11.36], [7.086, 2.926, 10.877], [3.942, 5.64, 12.482], [1.758, 7.037, 12.768], [7.256, 0.666, 11.831], [3.137, 7.685, 14.457], [0.156, 2.26, 17.317], [7.046, 5.928, 19.488], [5.737, 6.287, 15.865]]}, "notes_on_the_results": {"known_limit": "Where our DFT code holds a lanthanide's 4f shell in the core, it uses pslibrary's PAW files with an added f projector. That projector was set by agreement with VASP, so a repeat in VASP isn't wholly independent. "}, "run_times": ["melt and quench of 2 cells with the learned potential PET-MAD, 64 runs (164 atoms): 1,977 to 4,476 s each on 4 vCPUs (AMD EPYC, Intel Xeon).", "r²SCAN relaxation in our DFT code, 128 runs (164 atoms): 141 to 1,120 s each on 16 vCPUs (AMD EPYC, Intel Xeon).", "HSE06 single point in our DFT code, 4 runs (164 atoms): 504 to 854 s each on 16 vCPUs (AMD EPYC, Intel Xeon)."]}